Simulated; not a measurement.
{"formula": "Sr4Hf3ZrO12", "space_group": "P-1", "property": "Seebeck coefficient against doping and temperature", "of": {"carriers": "holes"}, "method": {"name": "Boltzmann equation at a constant relaxation time, on HSE06's bands with spin–orbit coupling, as our own script fitted them to its levels and r²SCAN's", "program": "The DFT code and BoltzTraP2 26.3.1", "known_error": "In our only tests with gaps over 1 eV in r²SCAN, on three oxides and TiCoSb, whose gaps reach 2.2 eV, it fell short of all 14 measured coefficients, typically by a third. Our checks add no k-points between the lines that a note describes, so a value can occasionally be off by several times what they show, above all where many bands cross near an edge, as in a supercell."}, "notes": ["Each mass is that of one parabolic band with as many holes and the same conductivity or Seebeck coefficient.", "The values without an axis are for grains of all orientations side by side. In so low a symmetry the axes are the conductivity's principal ones, which are found anew at each doping and temperature.", "While one sign of carrier conducts, the coefficient depends on how the relaxation time changes with energy, and not on its length. The second set of values has scattering in proportion to the density of states, which in doped crystals missed measurements by more, nearly always falling short, and sometimes had the wrong sign.", "Doping only moves the Fermi level in the static crystal's bands, which is crude at 10²¹ per cm³. Phonon drag and polarons are left out, and whether the crystal can be so doped or so heated isn't calculated.", "The remaining notes are on the crystal's structure and ground state.", "The gap in r²SCAN is typically 20 to 30% too narrow, by our tests."], "caution": "Some of these results are doubtful; see the notes after them.", "values": {"net_doping_per_cm3": [1e+18, 1e+19, 1e+20, 1e+21], "seebeck_coefficient_microvolt_per_K": {"300 K": [800, 601, 403, 210], "600 K": [869, 671, 472, 275], "900 K": [905, 707, 508, 310]}, "seebeck_coefficient_with_scattering_by_density_of_states_microvolt_per_K": {"300 K": [707, 509, 317, 160], "600 K": [829, 630, 433, 243], "900 K": [881, 682, 484, 289]}, "seebeck_coefficient_by_axis_microvolt_per_K": {"best conducting": {"300 K": [793, 595, 397, 203], "600 K": [862, 664, 466, 275], "900 K": [908, 709, 511, 313]}, "second": {"300 K": [804, 605, 407, 213], "600 K": [870, 671, 472, 269], "900 K": [909, 711, 513, 317]}, "third": {"300 K": [803, 605, 407, 215], "600 K": [876, 678, 480, 282], "900 K": [899, 701, 502, 302]}}, "conductivity_over_relaxation_time_1e18_per_ohm_m_s": {"300 K": [0.0072, 0.072, 0.72, 7.0], "600 K": [0.0065, 0.065, 0.65, 6.4], "900 K": [0.0059, 0.059, 0.59, 5.8]}, "conductivity_over_relaxation_time_by_axis_1e18_per_ohm_m_s": {"best conducting": {"300 K": [0.0079, 0.079, 0.79, 7.7], "600 K": [0.0067, 0.067, 0.67, 6.6], "900 K": [0.0061, 0.061, 0.61, 6.0]}, "second": {"300 K": [0.0071, 0.071, 0.71, 7.0], "600 K": [0.0066, 0.066, 0.66, 6.4], "900 K": [0.0058, 0.058, 0.58, 5.8]}, "third": {"300 K": [0.0065, 0.065, 0.65, 6.4], "600 K": [0.0062, 0.062, 0.62, 6.1], "900 K": [0.0057, 0.057, 0.57, 5.6]}}, "fermi_level_below_the_valence_band_top_eV": {"300 K": [-0.17, -0.11, -0.05, 0.02], "600 K": [-0.4, -0.28, -0.16, -0.03], "900 K": [-0.64, -0.47, -0.29, -0.1]}, "conductivity_mass_in_electron_masses": {"300 K": [3.9, 3.9, 3.9, 4.0], "600 K": [4.4, 4.4, 4.4, 4.4], "900 K": [4.8, 4.8, 4.8, 4.8]}, "seebeck_mass_in_electron_masses": {"300 K": [11, 11, 11, 10], "600 K": [9.2, 9.2, 9.2, 9.0], "900 K": [8.1, 8.1, 8.1, 8.0]}, "highest_power_factor_over_relaxation_time_1e10_W_per_m_K2_s": {"300 K": 31, "600 K": 48, "900 K": 56}, "doping_at_that_power_factor_per_cm3": {"300 K": 1e+21, "600 K": 1e+21, "900 K": 1e+21}, "seebeck_coefficient_at_that_power_factor_microvolt_per_K": {"300 K": 210, "600 K": 275, "900 K": 310}, "gap_of_these_bands_eV": 5.61}, "structure": {"cell": {"a": 5.775, "b": 5.808, "c": 8.176, "alpha": 89.99, "beta": 89.99, "gamma": 90}, "sites": [["Sr", "2i", 0.0059, 0.4725, 0.2493], ["Sr", "2i", 0.4941, 0.9727, 0.2493], ["Hf", "1a", 0, 0, 0], ["Hf", "1b", 0, 0, 0.5], ["Hf", "1e", 0.5, 0.5, 0], ["Zr", "1h", 0.5, 0.5, 0.5], ["O", "2i", 0.0701, 0.9843, 0.7501], ["O", "2i", 0.2139, 0.716, 0.4629], ["O", "2i", 0.2184, 0.7185, 0.0368], ["O", "2i", 0.2816, 0.2184, 0.0371], ["O", "2i", 0.284, 0.2142, 0.4627], ["O", "2i", 0.4291, 0.4836, 0.7511]], "relaxed_in": "r²SCAN", "starting_structure": "a guess, made by putting other elements into another crystal's structure, and relaxing or resizing it with learned potentials"}, "ground_state": {"method": "r²SCAN", "program": "dft", "energy_above_hull_meV_per_atom": 0, "magnetic_order": "none"}, "notes_on_the_results": {"notes": ["The bands are r²SCAN's, corrected by a fit to HSE06's own levels at 40 k-points. Near the edges the fit misses a point that is left out of it by about 4 meV, on average.", "The bands have a gap of 5.61 eV, against a gap of 4.54 eV in r²SCAN with spin–orbit coupling.", "Within 0.3 eV of their top, the valence bands have maxima at Γ (one valley), at the zone-boundary point k = (0.5, −0.5, 0) (one valley, shared by 2 bands, 0.01 eV lower), at a point near k = (0.07, 0, 0) (2 valleys, 0.03 eV lower), at Γ (one valley, 0.07 eV lower) and further off at other points. Here k is in the reciprocal axes of the conventional cell. Valleys with a barrier of under 15 meV between them count as one. Where two bands cross, the interpolation can make the crossing look like a valley.", "The sums count the calculated bands' states within 1.2 eV of the band edges, with BoltzTraP2's limit on the Fermi function's argument (fd._FD_XMAX) set to 60. For the second set, our script finds the mean squared velocity at each energy in bins of 0.005 meV, on up to eight randomly shifted k-meshes.", "BoltzTraP2 interpolated the bands from 1,550 k-points that symmetry leaves distinct, and misses further points near the edges by about 1 meV. The crystal's lattice planes lie up to 8.2 Å apart, so each k-point near a band edge was put on a line of 12 across the zone, at right angles to those planes. As a check, the sums were repeated with lines of half as many, and with a Fourier series that is smoother from one line to the next, each time with other random shifts. That changes the given tables of Seebeck coefficients and conductivities by 4% or less, with a coefficient's size taken as at least 86 μV/K and at most 500.", "The highest power factor is sought among the dopings of 10¹⁷ to 10²¹ per cm³ that give the coefficient the carriers' own sign, and leave the Fermi level within 0.5 eV of the gap. At 300, 600 and 900 K it is still rising at one of those limits."]}, "run_times": {"this_property": ["r²SCAN+SOC single point with band energies, 9 runs (20 atoms, 36 k-points): from 30 s (bands at 18 k-points) to 2.6 min (bands at 74 k-points) on 16 vCPUs, summing to 11 min.", "Gaussian-process model of a hybrid's correction to the bands, 3 runs: 3 to 4 s each on 4 vCPUs (AMD EPYC), summing to 11 s.", "HSE06+SOC single point with band energies, 4 runs (20 atoms, 18 k-points, light settings): from 1.8 min to 3.4 min (both of those: bands at 9 k-points) on 32 vCPUs (Intel Xeon), summing to 9.6 min.", "r²SCAN+SOC single point with band energies, 15 runs (20 atoms, 36 k-points): from 66 s to 4.4 min (both of those: bands at 74 k-points) on 16 vCPUs (Intel Xeon), summing to 33 min.", "BoltzTraP2, band interpolation and Boltzmann transport, 3 runs (20 atoms, 20 bands): from 37 s to 53 s (both of those: 1,550 irreducible k-points) on 4 vCPUs, summing to 2.2 min.", "BoltzTraP2, band interpolation and search for valleys (20 atoms, 20 bands, 447 irreducible k-points): 7 s on 4 vCPUs (Intel Xeon).", "Together these used 17 vCPU-hours."]}}